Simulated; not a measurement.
{"defect": "interstitial N", "place": "0.2 Å into the amorphous SiO₂ from interface 2, monoclinic HfO₂(001) over amorphous SiO₂", "stack": "monoclinic HfO₂(001) on amorphous SiO₂", "series": ["an interstitial at one place by the interface (at atom O212) in a stack of monoclinic HfO₂(001) on amorphous SiO₂, by its element"], "model": "The clean cell has 267 atoms and is 11.5 × 11.6 Å in the plane. It repeats 13 Å of monoclinic HfO₂ and 14 Å of amorphous SiO₂, with no vacuum. The periodic stack has 13 Å of monoclinic HfO₂(001), at its own lattice, and 14 Å of amorphous SiO₂, with two abrupt interfaces and no hydrogen. The glass was melted and quenched between the crystal's faces, with springs to keep the crystal whole, on the learned potential NEP89, and then annealed on the learned potential PET-MAD, while a restraint kept the layers from polarising along the normal. This one was chosen from 8 that r²SCAN relaxed, by their energies, gaps, built-in fields and odd coordinations. r²SCAN aged it by keeping whichever of 377 local disturbances lowered it, and relaxed its atoms and its period. It is one model of many possible local structures.", "method": "Plane-wave PAW DFT in our DFT code, with waves that fade out about a cutoff of 510 eV and end at 561, the one k-point (¼, ¼, ¼) and 0.01 eV of Gaussian smearing. The meta-GGA r²SCAN and the screened hybrid HSE06 each relaxed all the atoms, at a fixed lattice. The learned potential PET-MAD, which knows no charge, relaxed 78 starts near this site and proposed 27 forms. Rough neutral single points, and then the relaxed states' orbitals, suggested which charges could be stable with the Fermi level between about -0.6 and 6.9 eV on HSE06's scale below. No charge past ±4 was tried, nor past ±2 in a cell that differs from the clean one only by an O atom or an added H. This case is an exception, as its search went on to +5. r²SCAN relaxed the likeliest forms, and some that were built by rule, with the charge +5, +3, +2, +1, 0, −1, −2 or −3. In each charge that it held, it also relaxed any new form among the lowest two that another learned potential found from those forms and 32 or more distortions. That search had two rounds, whose starts and forms are counted together, repeats included. The second had more and other distortions, and handed up to twice as many forms to r²SCAN. HSE06 relaxed the lowest of them and further starts, with the charge +3, +2, +1, 0, −1, −2 or −3. Each charge's lowest state was then solved again, in every functional, with a free spin and a search for lower electronic states. A charge counts only if it stays at the defect. Its periodic images are removed by this study's own solution of Komsa and Pasquarello's model, with a Gaussian charge and a fitted dipole between layers of calculated permittivity, lined up at the far atoms. As a check, HSE06 relaxed each state again in a cell of twice the area, without that search. A layer's band edges are calculated apart, in the same functional on a k-mesh, and lined up by the potential at its inner atoms. They are the bulk material's, and lack a thin layer's confinement, though a monolayer's are those of the lone sheet. A crystal's have r²SCAN's shift from spin–orbit coupling, which nothing else has, and a glass's lie in the tails of its bands. No energy has vibrations or temperature.", "known_errors": "Against 10 measured levels of dangling bonds at Si and SiC under SiO₂, HSE06 was 0.58 eV off on average (28% of the gap). That failed our check, as it did no better between like cases than predicting no change. On Si its +1/0 levels were on average 0.31 eV too low (28%), and its 0/−1 levels 0.13 eV too high (12%). On SiC those of a C adatom over a second-layer C, which may not be the measured centre, were 2.01 eV too high (62%). Against 46 measured levels of main-group defects in bulk crystals, placed in the middle of such stacks' channels, HSE06 gave a value for 43, and was 0.13 eV off on average (7% of the gap). That missed our marks, but beat predicting no change between like cases. Against 24 measured levels of transition metals placed likewise, HSE06 was 0.18 eV off on average (13% of the gap). That passed our check. Against 9 measured levels in insulators, which are less surely assigned, HSE06 gave a value for 7, and was 0.54 eV off on average (8% of the insulator's calculated gap), mostly too low. That missed our marks, but beat predicting no change between like cases. Against 36 measured valence offsets at insulators, HSE06 was 0.73 eV off on average (36% of their size), mostly too low. That missed our marks, but beat predicting no change between like cases. HSE06's isotropic hyperfine couplings were a median of 22% from 9 measured ones. That missed our marks, but beat predicting no change between like cases. This stack's HSE06 barrier for holes from monoclinic HfO₂ into amorphous SiO₂, as a mean over its interfaces, is 0.44 eV (43%) under the median of 2 laboratories' measurements. A 4×4 k-mesh moved r²SCAN's formation energies of seven defects by up to 0.03 eV (about 1%) in a stack on Si that is 12 Å wide, and a Si vacancy's by 0.18 eV (about 5%) in one of 11 Å. The search for forms had one round unless the method says two, and it can miss a lower one, above all in a glass. After one round, a harder search put some charge over 0.1 eV lower in r²SCAN in 18 of 70 random defects, by 0.55 eV on average (19% of those formation energies) and up to 1.3. After two, a third round did so in 8 of 50 others, by 0.47 eV on average (23% of those formation energies) and up to 1.0. A state with fewer than two unpaired electrons had our DFT code's light search for lower electronic states, and its standard one lowered none of 180 such states. In 139 defects, VASP's r²SCAN levels on the same structures differed by 0.02 eV on average (0.8% of the first layer's HSE06 gap).", "notes": ["In HSE06 these atoms have left their sites in the clean stack, by up to 2.2 Å: in charge +3 and +2, Si187; in charge −2 and −3, O95 and O212. The energies and levels of such a charge include that rearrangement.", "In HSE06's charge −2 and −3 the added atom has pushed one of the stack's own over 2 Å away. The place given is the added atom's, and the trap may lie several Å from it.", "The defect may have further levels in its own layer's wider gap, since a charge whose orbital lies in the bands of monoclinic HfO₂ can't be kept on it here.", "In charge +3 it lies 0.9 Å into the monoclinic HfO₂ from interface 2, monoclinic HfO₂(001) over amorphous SiO₂.", "In charge +2 it lies 0.9 Å into the monoclinic HfO₂ from interface 2, monoclinic HfO₂(001) over amorphous SiO₂.", "In r²SCAN charge +1 has another spin than in HSE06."], "conventions": "Edges, levels and orbitals count from each functional's own valence edge of monoclinic HfO₂, where that layer comes nearest to the defect. A formation energy has the Fermi level there, and exchanges atoms with N₂ molecules. Atoms keep their numbers in the clean stack. The near atoms' places count from the defect's centre, with z across the layers. Each is at its periodic image nearest that, so a bond may cross the cell's edge. An IAO charge is an atom's charge in our DFT code's intrinsic atomic orbitals. A distortion includes any shift of whole layers against each other, which so small a cell can exaggerate.", "band_edges_eV": {"HSE06": {"monoclinic HfO₂": {"valence": 0.0, "conduction": 5.68}, "amorphous SiO₂": {"valence": -0.61, "conduction": 6.86}}, "HISS": {"monoclinic HfO₂": {"valence": 0.0, "conduction": 6.51}, "amorphous SiO₂": {"valence": -0.67, "conduction": 7.87}}, "TASK": {"monoclinic HfO₂": {"valence": 0.0, "conduction": 5.51}, "amorphous SiO₂": {"valence": -0.54, "conduction": 7.95}}, "r²SCAN": {"monoclinic HfO₂": {"valence": 0.0, "conduction": 4.58}, "amorphous SiO₂": {"valence": -0.5, "conduction": 5.86}}, "G₀W₀ from HSE06, in the bulk crystal, on HSE06's scale, with no like correction to the defect's levels": {"known_error": "G₀W₀'s edges aren't shown to be better than the hybrids'. It has no vertex terms or vibrations, its gap of Si is 1.41 eV, or 26% over the 1.12 measured at room temperature, and a start from r²SCAN made seven crystals' gaps 6 to 15% narrower.", "monoclinic HfO₂": {"valence": -0.84, "conduction": 5.76}}}, "lowest held charges as the Fermi level rises through the gap of monoclinic HfO₂": {"HSE06": ["+3", "0", "−1", "−3"], "HISS": ["+3", "0", "−1", "−3"], "TASK": ["+3", "0", "−1", "−3"], "r²SCAN": ["+3", "0", "−1", "−3"]}, "charge_transition_levels": [{"charges": "+3/+2", "eV": {"HSE06": 1.49, "HISS": 1.86, "TASK": 0.95, "r²SCAN": 0.74}, "against monoclinic HfO₂": {"in the gap": ["HSE06", "HISS", "TASK", "r²SCAN"]}, "in_HSE06": {"both_charges_can_be_the_lowest": false, "note": "The two charges differ in their bonds, so the distortion and any relaxation energy include that rebonding, which may have a barrier.", "from the edges of monoclinic HfO₂, eV": {"over_valence": 1.49, "under_conduction": 4.19}, "from the edges of amorphous SiO₂, eV": {"over_valence": 2.11, "under_conduction": 5.37}, "at the fixed atoms of charge +3": {"vertical_level_eV": 3.11, "relaxation_energy_eV": 1.62}, "eV in a cell of twice the area": 1.44}}, {"charges": "+3/0", "eV": {"HSE06": 1.36, "HISS": 1.81, "TASK": 0.81, "r²SCAN": 0.59}, "against monoclinic HfO₂": {"in the gap": ["HSE06", "HISS", "TASK", "r²SCAN"]}, "in_HSE06": {"both_charges_can_be_the_lowest": true, "mass_weighted_distortion_angstrom_root_u": 16.0, "note": "The two charges differ in their bonds, so the distortion and any relaxation energy include that rebonding, which may have a barrier.", "from the edges of monoclinic HfO₂, eV": {"over_valence": 1.36, "under_conduction": 4.32}, "from the edges of amorphous SiO₂, eV": {"over_valence": 1.97, "under_conduction": 5.5}, "eV in a cell of twice the area": 1.31}}, {"charges": "+2/+1", "eV": {"HSE06": 1.65, "HISS": 2.17, "TASK": 0.78, "r²SCAN": 0.75}, "against monoclinic HfO₂": {"in the gap": ["HSE06", "HISS", "TASK", "r²SCAN"]}, "in_HSE06": {"both_charges_can_be_the_lowest": false, "mass_weighted_distortion_angstrom_root_u": 13.9, "note": "The two charges differ in their bonds, so the distortion and any relaxation energy include that rebonding, which may have a barrier.", "from the edges of monoclinic HfO₂, eV": {"over_valence": 1.65, "under_conduction": 4.04}, "from the edges of amorphous SiO₂, eV": {"over_valence": 2.26, "under_conduction": 5.21}, "at the fixed atoms of charge +2": {"vertical_level_eV": 4.7, "relaxation_energy_eV": 3.05}, "eV in a cell of twice the area": 1.54}}, {"charges": "+1/0", "eV": {"HSE06": 0.93, "HISS": 1.4, "TASK": 0.69, "r²SCAN": 0.29}, "against monoclinic HfO₂": {"in the gap": ["HSE06", "HISS", "TASK", "r²SCAN"]}, "in_HSE06": {"both_charges_can_be_the_lowest": false, "mass_weighted_distortion_angstrom_root_u": 3.6, "note": "The two charges differ in their bonds, so the distortion and any relaxation energy include that rebonding, which may have a barrier.", "from the edges of monoclinic HfO₂, eV": {"over_valence": 0.93, "under_conduction": 4.75}, "from the edges of amorphous SiO₂, eV": {"over_valence": 1.54, "under_conduction": 5.93}, "at the fixed atoms of charge +1": {"vertical_level_eV": 2.85, "relaxation_energy_eV": 1.92}, "eV in a cell of twice the area": 0.94}}, {"charges": "0/−1", "eV": {"HSE06": 2.82, "HISS": 3.42, "TASK": 2.26, "r²SCAN": 2.07}, "against monoclinic HfO₂": {"in the gap": ["HSE06", "HISS", "TASK", "r²SCAN"]}, "in_HSE06": {"both_charges_can_be_the_lowest": true, "mass_weighted_distortion_angstrom_root_u": 2.8, "from the edges of monoclinic HfO₂, eV": {"over_valence": 2.82, "under_conduction": 2.87}, "from the edges of amorphous SiO₂, eV": {"over_valence": 3.43, "under_conduction": 4.04}, "at the fixed atoms of charge 0": {"vertical_level_eV": 4.29, "relaxation_energy_eV": 1.47}, "at the fixed atoms of charge −1": {"vertical_level_eV": 1.36, "relaxation_energy_eV": 1.46}, "eV in a cell of twice the area": 2.8}}, {"charges": "−1/−2", "eV": {"HSE06": 3.83, "HISS": 4.35, "TASK": 3.28, "r²SCAN": 2.81}, "against monoclinic HfO₂": {"in the gap": ["HSE06", "HISS", "TASK", "r²SCAN"]}, "in_HSE06": {"both_charges_can_be_the_lowest": false, "mass_weighted_distortion_angstrom_root_u": 14.9, "note": "The two charges differ in their bonds, so the distortion and any relaxation energy include that rebonding, which may have a barrier.", "from the edges of monoclinic HfO₂, eV": {"over_valence": 3.83, "under_conduction": 1.85}, "from the edges of amorphous SiO₂, eV": {"over_valence": 4.44, "under_conduction": 3.03}, "eV in a cell of twice the area": 3.95}}, {"charges": "−1/−3", "eV": {"HSE06": 3.22, "HISS": 3.83, "TASK": 2.62, "r²SCAN": 2.36}, "against monoclinic HfO₂": {"in the gap": ["HSE06", "HISS", "TASK", "r²SCAN"]}, "in_HSE06": {"both_charges_can_be_the_lowest": true, "mass_weighted_distortion_angstrom_root_u": 16.1, "note": "The two charges differ in their bonds, so the distortion and any relaxation energy include that rebonding, which may have a barrier.", "from the edges of monoclinic HfO₂, eV": {"over_valence": 3.22, "under_conduction": 2.46}, "from the edges of amorphous SiO₂, eV": {"over_valence": 3.83, "under_conduction": 3.64}, "eV in a cell of twice the area": 3.29}}, {"charges": "−2/−3", "eV": {"HSE06": 2.6, "HISS": 3.32, "TASK": 1.96, "r²SCAN": 1.9}, "against monoclinic HfO₂": {"in the gap": ["HSE06", "HISS", "TASK", "r²SCAN"]}, "in_HSE06": {"both_charges_can_be_the_lowest": false, "mass_weighted_distortion_angstrom_root_u": 4.2, "from the edges of monoclinic HfO₂, eV": {"over_valence": 2.6, "under_conduction": 3.08}, "from the edges of amorphous SiO₂, eV": {"over_valence": 3.22, "under_conduction": 4.26}, "at the fixed atoms of charge −2": {"vertical_level_eV": 4.04, "relaxation_energy_eV": 1.44}, "at the fixed atoms of charge −3": {"vertical_level_eV": 1.31, "relaxation_energy_eV": 1.3}, "eV in a cell of twice the area": 2.63}}], "U = E(q+1) + E(q−1) − 2E(q), in eV, by q": {"+2": {"HSE06": 0.15, "HISS": 0.31, "TASK": -0.18, "r²SCAN": 0.01}, "+1": {"HSE06": -0.72, "HISS": -0.77, "TASK": -0.09, "r²SCAN": -0.46}, "0": {"HSE06": 1.89, "HISS": 2.02, "TASK": 1.57, "r²SCAN": 1.78}, "−1": {"HSE06": 1.01, "HISS": 0.92, "TASK": 1.02, "r²SCAN": 0.74}, "−2": {"HSE06": -1.23, "HISS": -1.03, "TASK": -1.32, "r²SCAN": -0.91}}, "charge_states": [{"charge": "+3", "formation_energy_eV": {"HISS": -1.56, "r²SCAN": 1.91}, "in_HSE06": {"net_spin_moment_mu_B": 0, "atoms": [{"atom": "N268", "bonds_angstrom": {"O212": 1.234, "O126": 1.261}, "bond_angles_degrees": [111.7], "iao_charge": 0.35}, {"atom": "Hf3", "bonds_angstrom": {"O204": 1.901, "O207": 1.99, "O125": 2.04, "O234": 2.209, "O113": 2.33, "O107": 2.465}, "iao_charge": 1.62, "iao_charge_in_the_clean_stack": 1.65}, {"atom": "O243", "bonds_angstrom": {"Si187": 1.581, "Hf9": 2.162}, "bond_angles_degrees": [151.1], "iao_charge": -0.9, "iao_charge_in_the_clean_stack": -0.88}, {"atom": "Hf5", "bonds_angstrom": {"O128": 1.969, "O110": 2.027, "O223": 2.051, "O112": 2.066, "O251": 2.176, "O212": 2.345}, "iao_charge": 1.58, "iao_charge_in_the_clean_stack": 1.58}, {"atom": "O239", "bonds_angstrom": {"Si187": 1.633, "Si159": 1.639}, "bond_angles_degrees": [164.9], "iao_charge": -0.92, "iao_charge_in_the_clean_stack": -0.89}, {"atom": "Si187", "bonds_angstrom": {"O243": 1.581, "O216": 1.607, "O239": 1.633, "O195": 1.825}, "bond_angles_degrees": [101.1, 102.9, 107.9, 112.1, 112.6, 119.8], "iao_charge": 1.79, "iao_charge_in_the_clean_stack": 1.75}, {"atom": "O212", "bonds_angstrom": {"N268": 1.234, "Hf5": 2.345, "Hf8": 2.445}, "bond_angles_degrees": [92.2, 102.9, 143.8], "iao_charge": -0.31, "iao_charge_in_the_clean_stack": -0.87}], "new_bonds_angstrom": {"O126–N268": 1.26, "Si187–O195": 1.83, "O212–N268": 1.23}, "broken_bonds_angstrom": {"Hf3–O243": 3.1, "Hf5–O239": 2.98, "Si187–O212": 3.74}, "largest_move_of_a_host_atom_angstrom": {"within 5 Å": 1.54, "beyond": 0.49}, "localised_orbitals": [{"eV": 2.4, "spin": "both", "filling": 0.0, "share_on_the_near_atoms": 0.96, "largest_shares": {"N268": 0.47, "O212": 0.21, "O126": 0.17}}], "included_correction_for_periodic_images_eV": 0.51, "near_atoms_angstrom": {"O212": [0.49, 0.9, 0.85], "Hf5": [-1.65, 0.12, 1.39], "O239": [-1.38, -1.06, -1.34], "N268": [0.4, 2.11, 1.03], "Si187": [0.01, -1.86, -1.64], "O243": [0.44, -2.58, -0.3], "O216": [1.16, -0.9, -2.21], "O234": [2.63, -0.48, -0.07], "O128": [-1.01, -1.68, 1.86], "O134": [1.67, 1.57, -1.48], "O251": [-1.95, 1.91, 0.19], "Si164": [2.31, 0.11, -1.6], "Si159": [-2.91, -0.46, -1.4], "O223": [-3.27, -0.36, 0.21], "O126": [1.46, 2.6, 1.5], "Hf8": [2.83, 0.88, 1.55], "Si181": [-2.1, 2.25, -1.42], "O112": [-1.35, 1.64, 2.75], "O238": [-2.85, 0.97, -2.08], "Hf9": [-0.03, -3.48, 1.6], "O107": [1.56, -2.59, 2.63], "O110": [-2.93, -0.37, 2.88], "Hf3": [3.3, -2.36, 0.89], "O195": [-0.46, -2.85, -3.1], "O113": [3.37, -0.74, 2.56], "O207": [3.48, -3.53, -0.71], "O204": [5.13, -1.85, 0.79], "O125": [3.52, -4.02, 2.05]}}, "change of HSE06's formation energy in a cell of twice the area, eV": 0.15, "higher_forms_without_the_electronic_search": {"r²SCAN": [{"eV_higher": 0.28, "net_spin_moment_mu_B": 0, "new_bonds_angstrom": {"Hf8–N268": 2.19, "Hf10–O126": 2.81, "O126–N268": 1.23, "Si187–O195": 1.84, "O212–N268": 1.25}, "broken_bonds_angstrom": {"Hf3–O243": 2.97, "Hf5–O239": 2.97, "Hf8–O126": 3.03, "Hf8–O212": 2.92, "Hf14–O126": 2.92, "Si187–O212": 3.21}}]}}, {"charge": "+2", "formation_energy_eV": {"HISS": 0.3, "r²SCAN": 2.64}, "in_HSE06": {"net_spin_moment_mu_B": 1, "atoms": [{"atom": "N268", "bonds_angstrom": {"O212": 1.332, "O126": 1.382, "Hf10": 2.787}, "bond_angles_degrees": [107.2, 115.1, 123.4], "iao_charge": 0.09}, {"atom": "Hf3", "bonds_angstrom": {"O204": 1.895, "O207": 2.003, "O125": 2.049, "O234": 2.196, "O113": 2.292, "O107": 2.523}, "iao_charge": 1.62, "iao_charge_in_the_clean_stack": 1.65}, {"atom": "O243", "bonds_angstrom": {"Si187": 1.576, "Hf9": 2.167}, "bond_angles_degrees": [152.3], "iao_charge": -0.9, "iao_charge_in_the_clean_stack": -0.88}, {"atom": "Hf5", "bonds_angstrom": {"O128": 1.983, "O112": 2.045, "O110": 2.077, "O223": 2.081, "O251": 2.175, "O212": 2.226}, "iao_charge": 1.6, "iao_charge_in_the_clean_stack": 1.58}, {"atom": "O239", "bonds_angstrom": {"Si187": 1.622, "Si159": 1.634}, "bond_angles_degrees": [168.3], "iao_charge": -0.92, "iao_charge_in_the_clean_stack": -0.89}, {"atom": "Si187", "bonds_angstrom": {"O243": 1.576, "O216": 1.606, "O239": 1.622, "O195": 1.841}, "bond_angles_degrees": [99.8, 102.1, 108.8, 112.7, 113.0, 119.7], "iao_charge": 1.78, "iao_charge_in_the_clean_stack": 1.75}, {"atom": "O212", "bonds_angstrom": {"N268": 1.332, "Hf5": 2.226, "Hf8": 2.291}, "bond_angles_degrees": [94.1, 103.1, 144.8], "iao_charge": -0.45, "iao_charge_in_the_clean_stack": -0.87}], "new_bonds_angstrom": {"Hf10–N268": 2.79, "O126–N268": 1.38, "Si187–O195": 1.84, "O212–N268": 1.33}, "broken_bonds_angstrom": {"Hf3–O243": 3.15, "Hf5–O239": 3.05, "Si187–O212": 3.83}, "largest_move_of_a_host_atom_angstrom": {"within 5 Å": 1.55, "beyond": 0.91}, "hirshfeld_spins": {"N268": 0.58, "O212": 0.17, "O126": 0.12}, "hyperfine_couplings_MHz": [{"atom": "N268", "isotope": "N-14", "isotropic": 46.8, "principal_values": [3.4, 5.7, 131.2]}, {"atom": "O212", "isotope": "O-17", "isotropic": -24.7, "principal_values": [-84.7, 3.9, 6.6]}, {"atom": "O126", "isotope": "O-17", "isotropic": -13.0, "principal_values": [-54.0, 6.2, 9.0]}, {"atom": "O112", "isotope": "O-17", "isotropic": -11.6, "principal_values": [-18.4, -8.3, -8.2]}], "localised_orbitals": [{"eV": 0.58, "spin": "up", "filling": 1.0, "share_on_the_near_atoms": 0.95, "largest_shares": {"N268": 0.45, "O212": 0.22, "O126": 0.14}}, {"eV": 4.21, "spin": "down", "filling": 0.0, "share_on_the_near_atoms": 0.94, "largest_shares": {"N268": 0.52, "O212": 0.14, "O126": 0.1}}], "included_correction_for_periodic_images_eV": 0.22, "near_atoms_angstrom": {"O212": [0.47, 0.93, 0.92], "Hf5": [-1.56, 0.14, 1.39], "O239": [-1.36, -1.08, -1.4], "Si187": [0.03, -1.88, -1.65], "N268": [0.32, 2.25, 1.07], "O234": [2.6, -0.48, -0.07], "O243": [0.44, -2.6, -0.31], "O216": [1.19, -0.93, -2.23], "O128": [-0.99, -1.7, 1.88], "O134": [1.63, 1.56, -1.52], "O251": [-1.98, 1.91, 0.2], "Si164": [2.3, 0.1, -1.59], "Hf8": [2.67, 0.94, 1.55], "O223": [-3.2, -0.38, 0.22], "Si159": [-2.88, -0.46, -1.4], "Si181": [-2.12, 2.26, -1.41], "O112": [-1.39, 1.63, 2.78], "O126": [1.42, 2.7, 1.77], "O238": [-2.81, 0.97, -2.09], "Hf9": [-0.01, -3.5, 1.61], "O107": [1.56, -2.61, 2.67], "O110": [-2.92, -0.38, 2.87], "Hf3": [3.34, -2.31, 0.9], "O113": [3.33, -0.69, 2.53], "O195": [-0.44, -2.87, -3.12], "Hf10": [-2.1, 3.45, 1.75], "O207": [3.5, -3.49, -0.71], "O204": [5.16, -1.82, 0.78], "O125": [3.54, -3.99, 2.06]}}, "change of HSE06's formation energy in a cell of twice the area, eV": 0.09, "higher_forms_without_the_electronic_search": {"r²SCAN": [{"eV_higher": 0.36, "net_spin_moment_mu_B": 1, "new_bonds_angstrom": {"Hf8–N268": 2.23, "Si187–O195": 1.82, "O212–N268": 1.25, "O234–N268": 1.53}, "broken_bonds_angstrom": {"Hf3–O243": 3.33, "Hf5–O239": 3.2, "Hf8–O212": 3.17, "Si187–O212": 2.79}}, {"eV_higher": 0.41, "net_spin_moment_mu_B": 1, "new_bonds_angstrom": {"Hf5–N268": 2.34, "Hf8–N268": 2.36, "Si187–O195": 1.83, "O212–N268": 1.16}, "broken_bonds_angstrom": {"Hf3–O243": 3.09, "Hf5–O239": 3.25, "Hf8–O212": 3.21, "Si187–O212": 2.82}}, {"eV_higher": 0.53, "net_spin_moment_mu_B": 1, "new_bonds_angstrom": {"Si187–O195": 1.84, "O212–N268": 1.29, "O251–N268": 1.56}, "broken_bonds_angstrom": {"Hf3–O243": 3.05, "Hf5–O239": 2.94, "Si187–O212": 3.53}}, {"eV_higher": 0.57, "net_spin_moment_mu_B": 1, "new_bonds_angstrom": {"Si187–O195": 1.82, "O212–N268": 1.17}, "broken_bonds_angstrom": {"Hf3–O243": 3.2, "Hf5–O239": 3.39, "Si187–O212": 3.65}}, {"eV_higher": 1.0, "net_spin_moment_mu_B": 1, "new_bonds_angstrom": {"O212–N268": 1.4, "O251–N268": 1.42}, "broken_bonds_angstrom": {"Hf8–O212": 2.85}}]}}, {"charge": "+1", "formation_energy_eV": {"HISS": 2.47, "r²SCAN": 3.39}, "in_HSE06": {"net_spin_moment_mu_B": 2, "atoms": [{"atom": "N268", "bonds_angstrom": {"O212": 1.225, "Si187": 1.869}, "bond_angles_degrees": [131.3], "iao_charge": -0.1}, {"atom": "O212", "bonds_angstrom": {"N268": 1.225, "Hf5": 2.264, "Hf8": 2.339}, "bond_angles_degrees": [83.1, 127.0, 149.7], "iao_charge": -0.22, "iao_charge_in_the_clean_stack": -0.87}, {"atom": "Hf5", "bonds_angstrom": {"O128": 1.998, "O110": 1.999, "O112": 2.024, "O223": 2.051, "O251": 2.194, "O212": 2.264}, "iao_charge": 1.5, "iao_charge_in_the_clean_stack": 1.58}, {"atom": "O239", "bonds_angstrom": {"Si187": 1.611, "Si159": 1.658}, "bond_angles_degrees": [145.0], "iao_charge": -0.89, "iao_charge_in_the_clean_stack": -0.89}, {"atom": "Si187", "bonds_angstrom": {"O243": 1.588, "O216": 1.603, "O239": 1.611, "N268": 1.869}, "bond_angles_degrees": [92.6, 96.0, 101.8, 115.1, 118.6, 122.2], "iao_charge": 1.76, "iao_charge_in_the_clean_stack": 1.75}], "new_bonds_angstrom": {"Si187–N268": 1.87, "O212–N268": 1.23}, "broken_bonds_angstrom": {"Hf5–O239": 3.34, "Si187–O212": 2.83}, "largest_move_of_a_host_atom_angstrom": {"within 5 Å": 0.78, "beyond": 0.17}, "hirshfeld_spins": {"N268": 1.03, "O212": 0.55}, "hyperfine_couplings_MHz": [{"atom": "O212", "isotope": "O-17", "isotropic": -24.4, "principal_values": [-64.2, -35.9, 27.0]}, {"atom": "N268", "isotope": "N-14", "isotropic": 36.4, "principal_values": [2.4, 49.8, 57.0]}, {"atom": "Si187", "isotope": "Si-29", "isotropic": -13.1, "principal_values": [-21.4, -9.0, -8.8]}, {"atom": "Hf5", "isotope": "Hf-177", "isotropic": -11.9, "principal_values": [-14.9, -13.4, -7.4]}], "localised_orbitals": [{"eV": 2.19, "spin": "down", "filling": 0.0, "share_on_the_near_atoms": 0.94, "largest_shares": {"N268": 0.47, "O212": 0.22, "Hf5": 0.07}}, {"eV": 2.98, "spin": "down", "filling": 0.0, "share_on_the_near_atoms": 0.96, "largest_shares": {"N268": 0.51, "O212": 0.27}}], "included_correction_for_periodic_images_eV": 0.07, "near_atoms_angstrom": {"N268": [0.2, 0.18, -0.11], "O212": [0.56, 0.51, 1.01], "Si187": [0.37, -1.44, -1.03], "Hf5": [-1.61, 0.15, 1.53], "O239": [-1.21, -1.51, -1.34], "O243": [0.96, -2.4, 0.1], "O251": [-1.77, 1.95, 0.28], "O216": [1.43, -0.92, -2.1], "O128": [-1.01, -1.71, 1.93], "O234": [2.83, -0.26, -0.03], "O134": [1.78, 1.62, -1.59], "Si164": [2.55, 0.22, -1.57], "Si159": [-2.63, -0.65, -1.36], "O223": [-3.08, -0.44, 0.22], "O238": [-2.39, 0.79, -2.0], "Si181": [-1.94, 2.19, -1.34], "Hf8": [2.7, 1.2, 1.66], "O112": [-1.33, 1.71, 2.79], "O110": [-2.93, -0.34, 2.95]}}, "change of HSE06's formation energy in a cell of twice the area, eV": -0.02, "higher_forms_without_the_electronic_search": {"r²SCAN": [{"eV_higher": 0.01, "net_spin_moment_mu_B": 2, "new_bonds_angstrom": {"Si187–N268": 1.87, "O212–N268": 1.24}, "broken_bonds_angstrom": {"Hf5–O239": 3.34, "Si187–O212": 2.83}}, {"eV_higher": 0.24, "net_spin_moment_mu_B": 0, "new_bonds_angstrom": {"Hf5–N268": 2.34, "Si159–N268": 1.8, "Si187–O234": 1.83, "O239–N268": 1.21}, "broken_bonds_angstrom": {"Hf5–O239": 3.17, "Si159–O239": 2.83}}, {"eV_higher": 0.29, "net_spin_moment_mu_B": 2, "new_bonds_angstrom": {"Hf5–N268": 2.3, "Si187–O195": 1.89, "O212–N268": 1.27}, "broken_bonds_angstrom": {"Hf3–O243": 3.23, "Hf5–O239": 3.43, "Si187–O212": 3.63}}, {"eV_higher": 1.25, "net_spin_moment_mu_B": 0, "new_bonds_angstrom": {"Hf4–N268": 2.24, "Hf10–N268": 2.61, "O126–N268": 1.54, "Si187–O195": 1.85, "O212–N268": 1.43}, "broken_bonds_angstrom": {"Hf3–O243": 3.12, "Hf4–O101": 3.02, "Hf5–O239": 3.04, "Si187–O212": 3.98}}]}}, {"charge": "0", "formation_energy_eV": {"HISS": 3.88, "r²SCAN": 3.68}, "in_HSE06": {"net_spin_moment_mu_B": 1, "atoms": [{"atom": "N268", "bonds_angstrom": {"O212": 1.305, "Si187": 1.754, "Hf5": 2.122}, "bond_angles_degrees": [73.2, 128.8, 130.4], "iao_charge": -0.35}, {"atom": "O212", "bonds_angstrom": {"N268": 1.305, "Hf5": 2.146, "Hf8": 2.219}, "bond_angles_degrees": [71.2, 137.9, 150.9], "iao_charge": -0.34, "iao_charge_in_the_clean_stack": -0.87}, {"atom": "Hf5", "bonds_angstrom": {"O112": 2.044, "O128": 2.052, "O223": 2.087, "O110": 2.094, "N268": 2.122, "O212": 2.146, "O251": 2.19}, "iao_charge": 1.47, "iao_charge_in_the_clean_stack": 1.58}, {"atom": "O239", "bonds_angstrom": {"Si187": 1.635, "Si159": 1.651}, "bond_angles_degrees": [134.9], "iao_charge": -0.9, "iao_charge_in_the_clean_stack": -0.89}, {"atom": "Si187", "bonds_angstrom": {"O243": 1.611, "O216": 1.618, "O239": 1.635, "N268": 1.754}, "bond_angles_degrees": [91.4, 103.3, 108.6, 113.7, 117.8, 117.8], "iao_charge": 1.73, "iao_charge_in_the_clean_stack": 1.75}], "new_bonds_angstrom": {"Hf5–N268": 2.12, "Si187–N268": 1.75, "O212–N268": 1.3}, "broken_bonds_angstrom": {"Hf5–O239": 3.44, "Si187–O212": 2.78}, "largest_move_of_a_host_atom_angstrom": {"within 5 Å": 0.89, "beyond": 0.14}, "hirshfeld_spins": {"N268": 0.55, "O212": 0.28}, "hyperfine_couplings_MHz": [{"atom": "O212", "isotope": "O-17", "isotropic": -31.2, "principal_values": [-133.3, 17.9, 21.7]}, {"atom": "N268", "isotope": "N-14", "isotropic": 40.8, "principal_values": [6.2, 8.0, 108.1]}, {"atom": "O243", "isotope": "O-17", "isotropic": -4.7, "principal_values": [-15.1, 0.5, 0.6]}, {"atom": "Hf5", "isotope": "Hf-177", "isotropic": -12.7, "principal_values": [-13.8, -13.1, -11.2]}], "localised_orbitals": [{"eV": 0.02, "spin": "down", "filling": 1.0, "share_on_the_near_atoms": 0.78, "largest_shares": {"N268": 0.33, "O212": 0.18, "Hf5": 0.06, "O216": 0.05}}, {"eV": 0.24, "spin": "up", "filling": 1.0, "share_on_the_near_atoms": 0.83, "largest_shares": {"N268": 0.4, "O212": 0.26}}, {"eV": 3.69, "spin": "down", "filling": 0.0, "share_on_the_near_atoms": 0.94, "largest_shares": {"N268": 0.52, "O212": 0.25}}], "included_correction_for_periodic_images_eV": 0.0, "near_atoms_angstrom": {"N268": [0.0, 0.0, 0.0], "O212": [0.59, 0.52, 1.04], "Si187": [0.42, -1.41, -0.95], "Hf5": [-1.48, 0.2, 1.5], "O239": [-1.14, -1.63, -1.39], "O243": [1.04, -2.42, 0.14], "O251": [-1.8, 2.01, 0.31], "O216": [1.47, -0.97, -2.1], "O128": [-0.99, -1.74, 1.98], "O134": [1.71, 1.59, -1.61], "O234": [2.84, -0.26, -0.05], "Si159": [-2.51, -0.7, -1.33], "Si164": [2.52, 0.21, -1.58], "O223": [-2.99, -0.47, 0.23], "O238": [-2.27, 0.74, -1.97], "Si181": [-1.94, 2.18, -1.32], "Hf8": [2.63, 1.17, 1.63], "O112": [-1.33, 1.76, 2.82], "O110": [-2.91, -0.33, 2.94]}}, "change of HSE06's formation energy in a cell of twice the area, eV": -0.01, "higher_forms_without_the_electronic_search": {"r²SCAN": [{"eV_higher": 0.15, "net_spin_moment_mu_B": 1, "new_bonds_angstrom": {"Hf5–N268": 2.23, "Si187–O234": 2.16, "Si187–N268": 1.76, "O239–N268": 1.33}, "broken_bonds_angstrom": {"Hf5–O239": 3.24, "Si187–O239": 2.81}}, {"eV_higher": 0.2, "net_spin_moment_mu_B": 1, "new_bonds_angstrom": {"Hf5–N268": 2.12, "Hf8–N268": 2.23, "O212–N268": 1.37}, "broken_bonds_angstrom": {"Hf5–O239": 3.39, "Hf8–O212": 3.29}}, {"eV_higher": 0.52, "net_spin_moment_mu_B": 1, "new_bonds_angstrom": {"Hf5–N268": 2.23, "Si159–N268": 1.74, "O239–N268": 1.31}, "broken_bonds_angstrom": {"Hf5–O239": 3.17, "Si159–O239": 2.81}}]}}, {"charge": "−1", "formation_energy_eV": {"HISS": 7.3, "r²SCAN": 5.75}, "in_HSE06": {"net_spin_moment_mu_B": 0, "atoms": [{"atom": "N268", "bonds_angstrom": {"O212": 1.436, "Si187": 1.691, "Hf5": 2.063}, "bond_angles_degrees": [69.6, 119.6, 122.0], "iao_charge": -0.67}, {"atom": "Hf5", "bonds_angstrom": {"O212": 2.063, "N268": 2.063, "O128": 2.068, "O112": 2.076, "O223": 2.118, "O110": 2.185, "O251": 2.216}, "iao_charge": 1.48, "iao_charge_in_the_clean_stack": 1.58}, {"atom": "O239", "bonds_angstrom": {"Si159": 1.643, "Si187": 1.653}, "bond_angles_degrees": [129.3], "iao_charge": -0.9, "iao_charge_in_the_clean_stack": -0.89}, {"atom": "Si187", "bonds_angstrom": {"O243": 1.634, "O216": 1.645, "O239": 1.653, "N268": 1.691}, "bond_angles_degrees": [94.9, 108.3, 109.1, 111.4, 113.8, 118.3], "iao_charge": 1.7, "iao_charge_in_the_clean_stack": 1.75}, {"atom": "O212", "bonds_angstrom": {"N268": 1.436, "Hf5": 2.063, "Hf8": 2.089}, "bond_angles_degrees": [69.6, 135.3, 154.1], "iao_charge": -0.47, "iao_charge_in_the_clean_stack": -0.87}], "new_bonds_angstrom": {"Hf5–N268": 2.06, "Si187–N268": 1.69, "O212–N268": 1.44}, "broken_bonds_angstrom": {"Hf5–O239": 3.42, "Si187–O212": 2.71}, "largest_move_of_a_host_atom_angstrom": {"within 5 Å": 0.91, "beyond": 0.13}, "localised_orbitals": [{"eV": 0.69, "spin": "both", "filling": 1.0, "share_on_the_near_atoms": 0.89, "largest_shares": {"N268": 0.42, "O212": 0.17, "Hf5": 0.08, "O216": 0.08}}, {"eV": 2.01, "spin": "both", "filling": 1.0, "share_on_the_near_atoms": 0.94, "largest_shares": {"N268": 0.53, "O212": 0.22}}], "included_correction_for_periodic_images_eV": 0.09, "near_atoms_angstrom": {"N268": [-0.03, 0.1, -0.1], "O212": [0.63, 0.47, 1.11], "Si187": [0.37, -1.35, -0.87], "Hf5": [-1.38, 0.18, 1.45], "O239": [-1.16, -1.66, -1.42], "O243": [1.04, -2.41, 0.18], "O216": [1.46, -1.03, -2.06], "O251": [-1.85, 2.03, 0.33], "O128": [-1.03, -1.79, 1.98], "O234": [2.87, -0.27, -0.07], "Si159": [-2.5, -0.71, -1.34], "O134": [1.77, 1.58, -1.72], "Si164": [2.5, 0.16, -1.6], "O223": [-2.98, -0.5, 0.23], "O238": [-2.32, 0.74, -1.98], "Si181": [-1.95, 2.16, -1.31], "Hf8": [2.54, 1.15, 1.62], "O112": [-1.32, 1.75, 2.81], "O110": [-2.9, -0.34, 2.94]}}, "change of HSE06's formation energy in a cell of twice the area, eV": -0.02, "higher_forms_without_the_electronic_search": {"r²SCAN": [{"eV_higher": 0.21, "net_spin_moment_mu_B": 0, "new_bonds_angstrom": {"Hf5–N268": 2.03, "Hf8–N268": 2.08, "O212–N268": 1.49}, "broken_bonds_angstrom": {"Hf5–O239": 3.41, "Hf8–O212": 3.2}}, {"eV_higher": 0.24, "net_spin_moment_mu_B": 0, "new_bonds_angstrom": {"Hf5–N268": 2.12, "Si187–N268": 1.67, "O239–N268": 1.44}, "broken_bonds_angstrom": {"Hf5–O239": 3.2, "Si187–O239": 2.75}}, {"eV_higher": 0.58, "net_spin_moment_mu_B": 0, "new_bonds_angstrom": {"Hf5–N268": 2.11, "Si187–N268": 1.76, "O212–N268": 1.47}, "broken_bonds_angstrom": {"Si187–O212": 2.76}}, {"eV_higher": 0.65, "net_spin_moment_mu_B": 0, "new_bonds_angstrom": {"Hf5–N268": 2.35, "Si159–N268": 1.71, "Si187–N268": 1.83, "O239–N268": 1.53}, "broken_bonds_angstrom": {"Hf5–O239": 3.17, "Si159–O239": 2.79}}, {"eV_higher": 0.77, "net_spin_moment_mu_B": 0, "new_bonds_angstrom": {"Hf5–N268": 2.14, "Hf10–N268": 2.17, "Si181–N268": 1.74, "O251–N268": 1.45}, "broken_bonds_angstrom": {"Hf5–O239": 2.84, "Si181–O251": 2.71}}]}}, {"charge": "−2", "formation_energy_eV": {"HISS": 11.65, "r²SCAN": 8.56}, "in_HSE06": {"net_spin_moment_mu_B": 1, "atoms": [{"atom": "N268", "bonds_angstrom": {"Si187": 1.743, "Hf5": 2.167, "Hf8": 2.351}, "bond_angles_degrees": [109.5, 112.0, 124.8], "iao_charge": -0.76}, {"atom": "Hf5", "bonds_angstrom": {"O112": 2.042, "O128": 2.053, "O212": 2.13, "N268": 2.167, "O110": 2.199, "O251": 2.248, "O223": 2.257}, "iao_charge": 1.54, "iao_charge_in_the_clean_stack": 1.58}, {"atom": "O239", "bonds_angstrom": {"Si187": 1.633, "Si159": 1.641}, "bond_angles_degrees": [138.2], "iao_charge": -0.91, "iao_charge_in_the_clean_stack": -0.89}, {"atom": "Hf8", "bonds_angstrom": {"O143": 2.012, "O126": 2.038, "O113": 2.053, "O234": 2.187, "N268": 2.351, "O212": 2.39, "O102": 2.563}, "iao_charge": 1.57, "iao_charge_in_the_clean_stack": 1.6}, {"atom": "O95", "bonds_angstrom": {"Hf14": 2.013, "Hf19": 2.097, "Hf28": 2.236}, "bond_angles_degrees": [96.4, 112.0, 139.4], "iao_charge": -0.76, "iao_charge_in_the_clean_stack": -0.76}, {"atom": "Si187", "bonds_angstrom": {"O243": 1.623, "O239": 1.633, "O216": 1.64, "N268": 1.743}, "bond_angles_degrees": [102.1, 107.4, 107.9, 110.3, 113.4, 115.0], "iao_charge": 1.69, "iao_charge_in_the_clean_stack": 1.75}, {"atom": "O212", "bonds_angstrom": {"Hf5": 2.13, "Hf19": 2.14, "Hf14": 2.273, "Hf8": 2.39}, "bond_angles_degrees": [94.6, 101.0, 104.0, 105.3, 109.4, 135.0], "iao_charge": -0.78, "iao_charge_in_the_clean_stack": -0.87}], "new_bonds_angstrom": {"Hf5–N268": 2.17, "Hf8–N268": 2.35, "Hf14–O212": 2.27, "Hf19–O212": 2.14, "Hf28–O95": 2.24, "Si187–N268": 1.74}, "broken_bonds_angstrom": {"Hf5–O239": 3.32, "Hf8–O95": 3.41, "Si187–O212": 3.86}, "largest_move_of_a_host_atom_angstrom": {"within 5 Å": 2.11, "beyond": 0.58}, "hirshfeld_spins": {"N268": 0.72}, "hyperfine_couplings_MHz": [{"atom": "N268", "isotope": "N-14", "isotropic": 25.6, "principal_values": [-13.0, -12.2, 101.9]}, {"atom": "O212", "isotope": "O-17", "isotropic": -16.2, "principal_values": [-33.8, -7.5, -7.3]}, {"atom": "Si187", "isotope": "Si-29", "isotropic": 33.2, "principal_values": [32.5, 33.4, 33.8]}, {"atom": "O243", "isotope": "O-17", "isotropic": -8.3, "principal_values": [-28.3, 1.7, 1.7]}], "localised_orbitals": [{"eV": 3.63, "spin": "down", "filling": 0.0, "share_on_the_near_atoms": 0.95, "largest_shares": {"N268": 0.65}}], "included_correction_for_periodic_images_eV": -0.03, "near_atoms_angstrom": {"N268": [0.55, 0.17, 0.28], "Si187": [0.52, -1.22, -0.76], "Hf5": [-1.12, 0.2, 1.66], "O239": [-1.02, -1.46, -1.22], "O251": [-1.61, 1.98, 0.37], "O243": [1.14, -2.38, 0.2], "O216": [1.46, -0.9, -2.07], "Si159": [-2.45, -0.64, -1.2], "O128": [-0.99, -1.83, 1.98], "O212": [0.69, 0.31, 2.78], "O223": [-2.86, -0.44, 0.36], "Hf8": [2.47, 1.01, 1.35], "O134": [1.96, 1.63, -1.63], "O238": [-2.28, 0.79, -1.89], "Si181": [-1.81, 2.18, -1.24], "Si164": [2.64, 0.17, -1.66], "O234": [3.12, -0.38, -0.21], "O126": [1.46, 2.65, 2.01], "O112": [-1.35, 1.81, 2.89], "O110": [-2.79, -0.34, 2.98], "O113": [3.25, -0.52, 2.48], "O143": [3.96, 2.0, 0.43], "Hf14": [0.57, 2.28, 3.91], "Hf19": [1.65, -0.94, 4.23], "O95": [1.96, 1.08, 4.73], "O102": [4.18, 1.99, 2.99], "Hf28": [2.93, 0.7, 6.71]}}, "change of HSE06's formation energy in a cell of twice the area, eV": 0.1}, {"charge": "−3", "formation_energy_eV": {"HISS": 14.97, "r²SCAN": 10.46}, "in_HSE06": {"net_spin_moment_mu_B": 0, "atoms": [{"atom": "N268", "bonds_angstrom": {"Si187": 1.686, "Hf5": 2.045, "Hf8": 2.149}, "bond_angles_degrees": [107.9, 111.0, 123.3], "iao_charge": -1.05}, {"atom": "Hf5", "bonds_angstrom": {"N268": 2.045, "O128": 2.063, "O112": 2.081, "O212": 2.147, "O251": 2.271, "O223": 2.286, "O110": 2.327}, "iao_charge": 1.5, "iao_charge_in_the_clean_stack": 1.58}, {"atom": "O239", "bonds_angstrom": {"Si159": 1.634, "Si187": 1.654}, "bond_angles_degrees": [134.3], "iao_charge": -0.92, "iao_charge_in_the_clean_stack": -0.89}, {"atom": "Hf8", "bonds_angstrom": {"O126": 2.054, "O143": 2.064, "O113": 2.079, "N268": 2.149, "O234": 2.201, "O212": 2.282}, "iao_charge": 1.53, "iao_charge_in_the_clean_stack": 1.6}, {"atom": "O95", "bonds_angstrom": {"Hf14": 2.031, "Hf19": 2.111, "Hf28": 2.187}, "bond_angles_degrees": [97.1, 110.6, 141.2], "iao_charge": -0.77, "iao_charge_in_the_clean_stack": -0.76}, {"atom": "O102", "bonds_angstrom": {"Hf12": 2.056, "Hf2": 2.059, "Hf18": 2.065}, "bond_angles_degrees": [106.1, 113.8, 118.4], "iao_charge": -0.74, "iao_charge_in_the_clean_stack": -0.77}, {"atom": "Si187", "bonds_angstrom": {"O243": 1.648, "O239": 1.654, "O216": 1.661, "N268": 1.686}, "bond_angles_degrees": [107.5, 108.3, 109.3, 109.9, 110.2, 111.7], "iao_charge": 1.65, "iao_charge_in_the_clean_stack": 1.75}, {"atom": "O212", "bonds_angstrom": {"Hf19": 2.12, "Hf5": 2.147, "Hf14": 2.208, "Hf8": 2.282}, "bond_angles_degrees": [98.3, 99.9, 103.8, 106.1, 107.9, 135.1], "iao_charge": -0.77, "iao_charge_in_the_clean_stack": -0.87}], "new_bonds_angstrom": {"Hf5–N268": 2.04, "Hf8–N268": 2.15, "Hf14–O212": 2.21, "Hf19–O212": 2.12, "Hf28–O95": 2.19, "Si187–N268": 1.69}, "broken_bonds_angstrom": {"Hf5–O239": 3.24, "Hf8–O95": 3.49, "Hf8–O102": 2.88, "Si187–O212": 3.87}, "largest_move_of_a_host_atom_angstrom": {"within 5 Å": 2.18, "beyond": 0.6}, "localised_orbitals": [{"eV": 0.97, "spin": "both", "filling": 1.0, "share_on_the_near_atoms": 0.52, "largest_shares": {"N268": 0.25, "O143": 0.18, "O234": 0.13, "O204": 0.07}}, {"eV": 1.79, "spin": "both", "filling": 1.0, "share_on_the_near_atoms": 0.92, "largest_shares": {"N268": 0.6}}], "included_correction_for_periodic_images_eV": 0.18, "near_atoms_angstrom": {"N268": [0.53, 0.21, 0.26], "Si187": [0.53, -1.19, -0.69], "Hf5": [-1.03, 0.19, 1.58], "O239": [-1.02, -1.51, -1.17], "O251": [-1.67, 2.01, 0.37], "O216": [1.44, -0.94, -2.06], "O243": [1.16, -2.42, 0.2], "Hf8": [2.27, 0.92, 1.31], "Si159": [-2.42, -0.66, -1.19], "O128": [-0.98, -1.83, 1.98], "O223": [-2.86, -0.44, 0.36], "O212": [0.69, 0.35, 2.85], "O238": [-2.24, 0.76, -1.9], "Si181": [-1.83, 2.18, -1.25], "O134": [1.96, 1.62, -1.78], "Si164": [2.61, 0.15, -1.69], "O234": [3.11, -0.39, -0.25], "O112": [-1.35, 1.8, 2.86], "O126": [1.45, 2.66, 2.03], "O113": [3.2, -0.52, 2.49], "O110": [-2.81, -0.35, 2.98], "O143": [3.85, 1.97, 0.49], "Hf14": [0.57, 2.29, 3.91], "Hf19": [1.65, -0.92, 4.24], "O95": [1.97, 1.09, 4.78], "O102": [4.26, 2.04, 3.06], "Hf2": [5.45, 2.39, 1.42], "Hf12": [4.88, 0.24, 3.84], "Hf18": [4.08, 3.65, 4.33], "Hf28": [2.93, 0.71, 6.7]}}, "change of HSE06's formation energy in a cell of twice the area, eV": 0.13, "higher_forms_without_the_electronic_search": {"r²SCAN": [{"eV_higher": 0.37, "net_spin_moment_mu_B": 0, "new_bonds_angstrom": {"Hf5–N268": 2.19, "Si159–N268": 1.68, "Si177–O239": 1.7, "Si187–N268": 1.7}, "broken_bonds_angstrom": {"Hf5–O239": 4.56, "Si159–O239": 3.78, "Si187–O212": 3.22}}]}}], "charges_tried_and_not_held": {"r²SCAN": {"+5": "the charge or a change of bonds went elsewhere in the stack"}}, "agreement_of_the_functionals": {"formation_energies_of_one_sign": "6 of 7"}, "run_times": ["r²SCAN relaxation in our DFT code (267 atoms): 128 s on 16 vCPUs (AMD EPYC).", "search of the defect's forms with the learned potential PET-MAD, 2 runs (268 atoms): 329 to 629 s each on 16 vCPUs (AMD EPYC).", "r²SCAN single point with a search for lower states in our DFT code (267 atoms): 174 s on 32 vCPUs (AMD EPYC).", "r²SCAN rough single points on the proposed forms in our DFT code, 8 runs (268 atoms): 85 to 348 s each on 16 vCPUs (AMD EPYC 9755, Intel Xeon 6975P-C).", "r²SCAN relaxation in our DFT code, 45 runs (267 to 268 atoms): 15 to 60 s each on one H100.", "relaxations with a learned potential, and not DFT, 13 runs (268 atoms): 9 to 24 s each on one shared H100.", "r²SCAN single point with a search for lower states in our DFT code, 7 runs (268 atoms): 18 to 85 s each on one H100.", "HSE06 relaxation in our DFT code (267 atoms): 445 s on 32 vCPUs (AMD EPYC).", "HSE06 single point with a search for lower states in our DFT code (267 atoms): 61 s on one H200.", "HSE06 relaxation in our DFT code, 17 runs (268 to 535 atoms): 22 to 165 s each on one H100.", "HSE06 single point with a search for lower states in our DFT code, 16 runs (268 atoms): 58 to 284 s each on one H100.", "HISS single point with a search for lower states in our DFT code, 7 runs (268 atoms): 79 to 193 s each on one H100.", "HISS single point with a search for lower states in our DFT code (267 atoms): 89 s on one H200.", "TASK single point with a search for lower states in our DFT code, 7 runs (268 atoms): 19 to 39 s each on one H100.", "TASK single point with a search for lower states in our DFT code (267 atoms): 20 s on one H200."]}